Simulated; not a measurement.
{"formula": "CaBiRuO6", "space_group": "P-31c", "property": "infrared spectrum", "method": {"name": "r²SCAN, from the harmonic vibrations at Γ and the Born charges, with those charges from Berry phases, and with the electronic permittivity in HSE06", "program": "dft", "known_error": "In our tests of r²SCAN on 200 measured infrared and Raman lines of 41 crystals, half of the frequencies were within 1.6% and nine in ten within 7%, soft ones worst, but no intensity was compared with a measurement; none of those tests was on a magnet."}, "notes": ["In our tests HSE06's electronic permittivity was 5% below the measured one in MnO, and 7 to 25% below PBEsol+U's in four oxides.", "By symmetry, the optical modes are 3A1g + 8Eg, seen in Raman spectra alone; 5A2u + 9Eu, seen in infrared spectra alone; and 4A1u + 5A2g, seen in neither.", "Only a few kinds of bond are examined in naming a mode's motion, so it may also stretch others.", "The magnetic order has less symmetry than the atoms, and the modes are averaged over its domains, so any splitting that it causes is left out.", "The lines are at their harmonic, transverse frequencies. Stability away from Γ wasn't calculated. Intensities are areas, averaged over directions and for a mole of the formula as it's written. A relative one has the largest as 100, and is null where symmetry forbids the line. Brackets give the direction of the field that is absorbed. Only the main shares of the kinetic energy are given.", "The values leave out spin–orbit coupling.", "The remaining notes are on the crystal's structure and ground state.", "The magnetic orders were compared without spin–orbit coupling, which is strong on Ru, and can change which is lowest.", "r²SCAN can choose the wrong magnetic order, or give one to a crystal that really has none."], "caution": "The crystal's structure or ground state is in some doubt; see the notes after the results.", "values": {"infrared_active_lines": 14, "strongest_line_cm-1": 435, "its_intensity_km_per_mol": 4428, "total_intensity_km_per_mol": 8810, "highest_polar_longitudinal_frequency_cm-1": 667, "lines": [{"frequency_cm-1": 65, "symmetry": "Eg", "relative_intensity": null, "raman_active": true, "kinetic_energy": "Bi 58%, Ru 23%, O 19%"}, {"frequency_cm-1": 74, "symmetry": "A2g", "relative_intensity": null, "raman_active": false, "kinetic_energy": "Bi 94%"}, {"frequency_cm-1": 96, "symmetry": "A2u (∥ c)", "relative_intensity": 0, "raman_active": false, "kinetic_energy": "Bi 43%, Ru 42%, O 15%"}, {"frequency_cm-1": 106, "symmetry": "A2g", "relative_intensity": null, "raman_active": false, "kinetic_energy": "Ru 71%, O 29%"}, {"frequency_cm-1": 167, "symmetry": "Eu (⊥ c)", "relative_intensity": 4, "raman_active": false, "kinetic_energy": "Ca 52%, O 47%"}, {"frequency_cm-1": 173, "symmetry": "A2u (∥ c)", "relative_intensity": 5, "raman_active": false, "kinetic_energy": "Ca 60%, O 36%"}, {"frequency_cm-1": 183, "symmetry": "Eu (⊥ c)", "relative_intensity": 2, "raman_active": false, "kinetic_energy": "Ca 47%, O 29%, Bi 21%"}, {"frequency_cm-1": 195, "symmetry": "Eu (⊥ c)", "relative_intensity": 6, "raman_active": false, "kinetic_energy": "Ca 78%, O 17%"}, {"frequency_cm-1": 209, "symmetry": "Eg", "relative_intensity": null, "raman_active": true, "kinetic_energy": "O 76%"}, {"frequency_cm-1": 243, "symmetry": "Eu (⊥ c)", "relative_intensity": 30, "raman_active": false, "kinetic_energy": "O 55%, Bi 22%"}, {"frequency_cm-1": 247, "symmetry": "Eg", "relative_intensity": null, "raman_active": true, "kinetic_energy": "O 65%, Bi 23%"}, {"frequency_cm-1": 250, "symmetry": "A1u", "relative_intensity": null, "raman_active": false, "kinetic_energy": "Ca 96%"}, {"frequency_cm-1": 264, "symmetry": "A2u (∥ c)", "relative_intensity": 2, "raman_active": false, "kinetic_energy": "O 53%, Ca 31%, Ru 16%"}, {"frequency_cm-1": 267, "symmetry": "A2g", "relative_intensity": null, "raman_active": false, "kinetic_energy": "O 87%"}, {"frequency_cm-1": 297, "symmetry": "A1u", "relative_intensity": null, "raman_active": false, "kinetic_energy": "O 99%"}, {"frequency_cm-1": 317, "symmetry": "Eu (⊥ c)", "relative_intensity": 10, "raman_active": false, "kinetic_energy": "O 56%, Ru 39%"}, {"frequency_cm-1": 320, "symmetry": "A1g", "relative_intensity": null, "raman_active": true, "kinetic_energy": "O 100%"}, {"frequency_cm-1": 327, "symmetry": "Eg", "relative_intensity": null, "raman_active": true, "kinetic_energy": "O 61%, Ru 37%"}, {"frequency_cm-1": 435, "symmetry": "Eu (⊥ c)", "relative_intensity": 100, "raman_active": false, "kinetic_energy": "O 85%", "motion": "stretches Ru–O"}, {"frequency_cm-1": 440, "symmetry": "Eg", "relative_intensity": null, "raman_active": true, "kinetic_energy": "O 94%", "motion": "stretches Ru–O"}, {"frequency_cm-1": 442, "symmetry": "A2g", "relative_intensity": null, "raman_active": false, "kinetic_energy": "O 97%"}, {"frequency_cm-1": 452, "symmetry": "A2u (∥ c)", "relative_intensity": 0, "raman_active": false, "kinetic_energy": "O 97%"}, {"frequency_cm-1": 454, "symmetry": "Eu (⊥ c)", "relative_intensity": 1, "raman_active": false, "kinetic_energy": "O 97%"}, {"frequency_cm-1": 463, "symmetry": "Eg", "relative_intensity": null, "raman_active": true, "kinetic_energy": "O 92%"}, {"frequency_cm-1": 507, "symmetry": "A1g", "relative_intensity": null, "raman_active": true, "kinetic_energy": "O 100%"}, {"frequency_cm-1": 512, "symmetry": "A1u", "relative_intensity": null, "raman_active": false, "kinetic_energy": "O 99%"}, {"frequency_cm-1": 527, "symmetry": "Eu (⊥ c)", "relative_intensity": 11, "raman_active": false, "kinetic_energy": "O 97%", "motion": "stretches Ru–O"}, {"frequency_cm-1": 533, "symmetry": "Eg", "relative_intensity": null, "raman_active": true, "kinetic_energy": "O 97%", "motion": "stretches Ru–O"}, {"frequency_cm-1": 551, "symmetry": "A2u (∥ c)", "relative_intensity": 25, "raman_active": false, "kinetic_energy": "O 77%, Ru 20%", "motion": "stretches Ru–O"}, {"frequency_cm-1": 582, "symmetry": "Eu (⊥ c)", "relative_intensity": 3, "raman_active": false, "kinetic_energy": "O 96%"}, {"frequency_cm-1": 586, "symmetry": "Eg", "relative_intensity": null, "raman_active": true, "kinetic_energy": "O 96%"}, {"frequency_cm-1": 653, "symmetry": "A1u", "relative_intensity": null, "raman_active": false, "kinetic_energy": "O 98%", "motion": "stretches Ru–O"}, {"frequency_cm-1": 654, "symmetry": "A1g", "relative_intensity": null, "raman_active": true, "kinetic_energy": "O 100%", "motion": "stretches Ru–O"}, {"frequency_cm-1": 656, "symmetry": "A2g", "relative_intensity": null, "raman_active": false, "kinetic_energy": "O 81%, Ru 16%", "motion": "stretches Ru–O"}]}, "structure": {"cell": {"a": 5.375, "c": 9.853}, "sites": [["Ca", "2b", 0, 0, 0], ["Bi", "2c", "1/3", "2/3", 0.25], ["Ru", "2d", "2/3", "1/3", 0.25], ["O", "12i", 0.0256, 0.3763, 0.6392]], "relaxed_in": "r²SCAN", "starting_structure": "a calculated one from the Alexandria database"}, "ground_state": {"method": "r²SCAN", "program": "dft", "energy_above_hull_meV_per_atom": 30, "magnetic_order": "antiferromagnetic"}, "notes_on_the_results": {"notes": ["The Born charges, as means over directions and each element's atoms, are 2.86 for Ca, 4.75 for Bi, 5.55 for Ru and −2.19 for O. A line's dipole needn't follow from the mean Born charges, since their principal values run from 1.92 to 6.16 for Bi, from 3.54 to 6.56 for Ru and from −3.84 to −1.03 for O.", "The remaining notes are on the crystal's structure and ground state.", "A non-collinear magnetic order, of which none was calculated, is likely to be lower.", "Without a U, the gap in r²SCAN of a compound with moments on an open d shell can be several times too narrow."]}, "run_times": {"this_property": ["r²SCAN finite-difference Γ-point phonons with their ground state (36 atoms, 54 k-points, spin-polarised): 16 min on 16 vCPUs (AMD EPYC).", "r²SCAN single point with Berry-phase polarisation, 28 runs (36 atoms, 112 k-points, spin-polarised): 31 s to 2.2 min each on 16 vCPUs (AMD EPYC), summing to 50 min.", "HSE06 single point (36 atoms, 16 k-points, spin-polarised): 69 s on 16 vCPUs (AMD EPYC).", "HSE06 DFPT permittivity and Born charges with their ground state (36 atoms, 16 k-points, further k-points of its own for the field's response, spin-polarised): 12 min on 32 vCPUs (AMD EPYC).", "Together these used 24 vCPU-hours."]}}